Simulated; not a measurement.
{"formula": "BiTiTaO6", "space_group": "P-31c", "property": "phonon spectrum", "method": {"name": "harmonic phonons by finite displacements in r²SCAN", "program": "Our DFT code for the forces and phonopy 4.13 for the interpolation, with our own scripts for the force constants and sums", "known_error": "In our tests of r²SCAN, 11 of 136 crystals with a measured structure had an imaginary mode, and in 7 crystals whose lowest mode was at 20i to 73i cm⁻¹, VASP's lay within 9 cm⁻¹ of it."}, "notes": ["The force constants are from frozen waves at 4 distinct wavevectors, on a superlattice that is at least 10 Å across.", "The LO–TO splitting is from Born charges and ε∞ found by perturbation theory in our DFT code with r²SCAN.", "The zone's boundary is listed only where a wave doubles the cell.", "The dispersion's lines are in the reciprocal axes of the conventional cell, and run from Γ up to the wave that doubles the primitive cell. A point with * is interpolated, which is least sure for the lowest branches, and can make a real mode imaginary. At ζ = 0 the longitudinal modes have their shift for that direction.", "A negative frequency is an imaginary one.", "The vibrations are calculated without spin–orbit coupling, which can shift them with such heavy atoms.", "The remaining notes are on the crystal's structure and ground state.", "With spin–orbit coupling a gap in r²SCAN is usually too narrow, so it needn't be nearer the real one than the gap without."], "caution": "Some of these results are doubtful; see the notes after them.", "values": {"has_imaginary_modes": true, "most_imaginary_frequency_cm-1": -16, "most_imaginary_at": "Γ", "highest_frequency_cm-1": 758, "optical_frequencies_at_gamma_cm-1": [-16, 11, 60, 60, 77, 77, 85, 93, 93, 132, 145, 181, 185, 185, 224, 224, 229, 229, 257, 257, 277, 314, 335, 335, 342, 343, 343, 350, 350, 416, 419, 419, 423, 423, 451, 458, 458, 487, 502, 502, 546, 546, 548, 548, 615, 615, 653, 658, 696, 742, 745], "frequencies_at_zone_boundary_cm-1": {"A": [11, 11, 43, 43, 43, 43, 80, 80, 91, 91, 91, 91, 157, 157, 202, 202, 202, 202, 247, 247, 247, 247, 260, 260, 332, 332, 342, 342, 342, 342, 382, 382, 382, 382, 437, 437, 437, 437, 456, 456, 514, 514, 514, 514, 595, 595, 595, 595, 655, 655, 693, 693, 743, 743], "M": [28, 37, 46, 56, 59, 62, 67, 84, 92, 103, 133, 143, 162, 164, 164, 171, 194, 202, 226, 234, 253, 264, 268, 286, 293, 302, 309, 347, 364, 371, 382, 396, 403, 407, 421, 444, 463, 474, 476, 476, 505, 511, 518, 527, 555, 559, 567, 594, 662, 666, 673, 681, 750, 754], "L": [45, 45, 49, 49, 67, 67, 72, 72, 104, 104, 139, 139, 164, 164, 174, 174, 199, 199, 223, 223, 259, 259, 288, 288, 300, 300, 327, 327, 371, 371, 401, 401, 410, 410, 432, 432, 443, 443, 477, 477, 493, 493, 537, 537, 544, 544, 594, 594, 664, 664, 674, 674, 752, 752]}, "dispersion_cm-1": {"(ζ, 0, 0)": {"ζ = 0": [-16, 0, 0, 0, 11, 60, 61, 77, 85, 93, 93, 120, 132, 145, 181, 185, 187, 224, 224, 229, 257, 257, 277, 305, 314, 335, 338, 342, 343, 350, 350, 410, 416, 419, 419, 423, 451, 458, 458, 487, 493, 502, 546, 546, 546, 548, 615, 615, 653, 658, 696, 709, 742, 745], "ζ = 1/4*": [28, 39, 49, 57, 66, 71, 82, 86, 89, 98, 114, 124, 129, 141, 163, 186, 194, 215, 227, 237, 267, 267, 283, 293, 301, 318, 323, 347, 348, 367, 369, 403, 403, 409, 427, 432, 446, 464, 471, 482, 489, 505, 521, 525, 548, 559, 594, 612, 658, 665, 688, 694, 745, 756], "ζ = 1/2": [28, 37, 46, 56, 59, 62, 67, 84, 92, 103, 133, 143, 162, 164, 164, 171, 194, 202, 226, 234, 253, 264, 268, 286, 293, 302, 309, 347, 364, 371, 382, 396, 403, 407, 421, 444, 463, 474, 476, 476, 505, 511, 518, 527, 555, 559, 567, 594, 662, 666, 673, 681, 750, 754]}, "(ζ, ζ, 0)": {"ζ = 0": [-16, 0, 0, 0, 11, 60, 61, 77, 85, 93, 93, 120, 132, 145, 181, 185, 187, 224, 224, 229, 257, 257, 277, 305, 314, 335, 338, 342, 343, 350, 350, 410, 416, 419, 419, 423, 451, 458, 458, 487, 493, 502, 546, 546, 546, 548, 615, 615, 653, 658, 696, 709, 742, 745], "ζ = 1/3*": [49, 49, 51, 51, 60, 74, 82, 93, 100, 100, 143, 143, 171, 171, 171, 196, 215, 215, 244, 244, 268, 268, 273, 273, 291, 314, 314, 333, 352, 369, 381, 387, 398, 398, 429, 436, 436, 457, 474, 474, 497, 523, 523, 529, 537, 537, 593, 593, 655, 674, 674, 675, 755, 755], "ζ = 1/2": [28, 37, 46, 56, 59, 62, 67, 84, 92, 103, 133, 143, 162, 164, 164, 171, 194, 202, 226, 234, 253, 264, 268, 286, 293, 302, 309, 347, 364, 371, 382, 396, 403, 407, 421, 444, 463, 474, 476, 476, 505, 511, 518, 527, 555, 559, 567, 594, 662, 666, 673, 681, 750, 754]}, "(0, 0, ζ)": {"ζ = 0": [-16, 0, 0, 0, 23, 60, 60, 77, 77, 93, 93, 132, 145, 149, 185, 185, 224, 224, 229, 229, 255, 257, 257, 277, 314, 335, 335, 342, 343, 343, 350, 350, 419, 419, 423, 423, 451, 458, 458, 460, 502, 502, 546, 546, 548, 548, 615, 615, 653, 658, 689, 696, 742, 745], "ζ = 1/4*": [-12, 19, 25, 25, 42, 56, 56, 82, 82, 93, 93, 113, 152, 155, 190, 190, 215, 215, 237, 237, 255, 255, 256, 270, 321, 339, 339, 340, 343, 343, 357, 357, 408, 408, 429, 429, 449, 449, 452, 459, 506, 506, 527, 527, 572, 572, 610, 610, 654, 657, 690, 695, 742, 744], "ζ = 1/2": [11, 11, 43, 43, 43, 43, 80, 80, 91, 91, 91, 91, 157, 157, 202, 202, 202, 202, 247, 247, 247, 247, 260, 260, 332, 332, 342, 342, 342, 342, 382, 382, 382, 382, 437, 437, 437, 437, 456, 456, 514, 514, 514, 514, 595, 595, 595, 595, 655, 655, 693, 693, 743, 743]}}, "density_of_states": {"bin_width_cm-1": 40, "percent_of_modes": [1, 12, 6, 6, 6, 5, 7, 6, 5, 7, 6, 7, 5, 6, 3, 1, 5, 2, 4], "percent_imaginary": "<0.1"}, "mean_frequency_cm-1": null, "zero_point_energy_meV_per_atom": null, "vibrational_entropy_J_per_K_mol_atoms": null, "isochoric_heat_capacity_J_per_K_mol_atoms": null}, "structure": {"cell": {"a": 5.217, "c": 9.897}, "sites": [["Bi", "2b", 0, 0, 0], ["Ti", "2c", "1/3", "2/3", 0.25], ["Ta", "2d", "2/3", "1/3", 0.25], ["O", "12i", 0.0032, 0.3707, 0.1413]], "relaxed_in": "r²SCAN", "starting_structure": "a calculated one from the Alexandria database"}, "ground_state": {"method": "r²SCAN", "program": "our DFT code", "energy_above_hull_meV_per_atom": 21, "magnetic_order": "none"}, "notes_on_the_results": {"notes": ["There are imaginary modes at 1 of the 4 wavevectors that were calculated. The lowest calculated mode is 16i cm⁻¹ at Γ. It has 69% of its kinetic energy on Ta and 30% on Ti, and moves the atoms mostly along c. Ti moves furthest. So the crystal would probably distort at 0 K, unless zero-point motion prevents it. Heat can make such a structure stable, which harmonic phonons can't show.", "The optical frequencies at Γ are without the shift of the longitudinal modes, which takes none above the highest.", "The sums over the modes don't count as values, since they need every mode to be real. With every imaginary mode taken as a real one of the same size, the sums over the zone give a mean frequency of 341 cm⁻¹, a zero-point energy of 63.4 meV per atom, and at 298 K an entropy of 22.4 and a heat capacity of 19.3 J/(K·mol of atoms). The lowest gap in the spectrum runs from 618 to 631 cm⁻¹.", "The remaining notes are on the crystal's structure and ground state.", "Without spin–orbit coupling, a wide gap in r²SCAN of an oxide of Bi is typically within about 10% of the measured edge of absorption."]}, "run_times": {"this_property": ["Our DFT code, r²SCAN single point (18 atoms, 144 k-points): 19 s on 4 vCPUs (AMD EPYC).", "Our DFT code, r²SCAN single point, 47 runs: from 15 s (18 atoms, 144 k-points) to 47 s (36 atoms, 72 k-points) on 16 vCPUs (AMD EPYC), summing to 25 min.", "Our DFT code, r²SCAN DFPT permittivity and Born charges with their ground state (18 atoms, 75 k-points, further k-points of its own for the field's response): 19 s on 16 vCPUs (AMD EPYC).", "phonopy, phonon spectrum and thermal properties from given force constants (18 atoms): 6 s on 4 vCPUs (AMD EPYC).", "phonopy, phonon density of states from given force constants (18 atoms): 4 s on 4 vCPUs (AMD EPYC).", "phonopy, phonon dispersion from given force constants (18 atoms): 2 s on 4 vCPUs (AMD EPYC).", "Together these used 6.7 vCPU-hours."]}}